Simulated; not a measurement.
{"title": "A matched pair for the selective deposition of HfO₂: HfCp(NMe₂)₃, with CF₃COOH as the inhibitor, on Cu(111) and on HfO₂", "precursor": "HfCp(NMe₂)₃ [(cyclopentadienyl)tris(dimethylamido)hafnium]", "inhibitor": "CF₃COOH [trifluoroacetic acid]", "co-reactant": "H₂O [water]", "series": ["Selective deposition: HfCp(NMe₂)₃ [(cyclopentadienyl)tris(dimethylamido)hafnium], after each inhibitor, on two surfaces. The first is bare Cu(111), and the second is amorphous HfO₂ with 6.7 OH per nm²"], "method": "Plane-wave PAW DFT, on periodic slabs. Learned potentials quenched any glass and proposed the poses and paths, and r²SCAN+rVV10 refined the lowest, so it gives the structures, bond lengths and charges. The other functionals' energies are single points on those structures, with hybrids only where the slab has a gap. A lower pose or path may exist, and only a few sorts of first reaction were searched. On a layer those were up to three sorts at what is left of the surface, and one attack on the inhibitor.", "known_errors": "Such calculations failed our test of whether they predict a measured selectivity. A kinetic rule, which we fixed beforehand, turned their energies into a call of growth on one surface, on the other, or with no selectivity. It was right for 22 of 50 published cases (44%), where always saying “no selectivity” is right for 25. Of the 25 selective cases it got 6 and had 3 backwards, and it called 9 of the other 25 selective. Where all the functionals agreed it was right for 19 of 38. On 24 further cases it got 11, as does that same guess. This tests the slabs, the energies and that rule together, and says nothing of any one energy's accuracy. The simpler comparisons of rates that are given here weren't tested themselves, and neither they nor the methods' agreement should be read as a forecast of whether or where a film grows. Each surface is one small, ideal patch, which is taken to stay as it is. A rate is that of the most reactive site that was found, however scarce, so a face with few such sites can seem as reactive as one with many. Steps, grain boundaries, dirt, later reactions, the precursor's decomposition in the gas and the growth of nuclei are left out, so a ratio of first steps' rates isn't a film's selectivity. This method's transition states missed our check against measurements: r²SCAN+rVV10 put 18 of 19, mostly of small molecules on silicon and metals, lower against the gas than experiments do, and was off by 0.38 eV on average (76% of their mean size, or 3.7 decades in a rate at 250 °C), and rev-vdW-DF2 by 0.30 eV (59%). A second check judged r²SCAN+rVV10's mean errors by pass marks that we fixed beforehand. Its measurements are mostly of small molecules, and its desorptions mostly of weakly bound ones, near 200 K. The 55 free-energy barriers to desorption from metals were 22% off, mostly too high, which passes, but is no better than guessing one value for all (rev-vdW-DF2 was 30% off, mostly too low, and misses). Without Au and Ag r²SCAN+rVV10's error is 32%, which would miss. The 31 on bare oxides and graphite were 18% off, which passes (rev-vdW-DF2 was 29% off, and misses). The 20 prefactors of desorption were 1.5 decades off, mostly too high, which only just passes, but is no better than guessing one value for all. The 16 free-energy barriers to a first reaction on metals were 26% off, mostly too low, which misses (rev-vdW-DF2 was 26% off, mostly too low, and misses). The 14 free-energy barriers to a layer's decomposition on metals were 51% off, mostly too high, which misses, and is no better than guessing one value for all (rev-vdW-DF2 was 50% off, and misses). The worst was four times too high, in a perfect layer that left its fragments no free site, and 3 more layers gave no value. The 10 chances that a precursor reacts at a collision were 4.2 decades off, too high in 8, which misses, and is no better than guessing one value for all (rev-vdW-DF2 was 4.0 decades off, too high in 8, and misses). About half of those references are our estimates from the dose that saturates a face, whereas the calculation is for its best site. The 12 chances that H₂ or CH₄ reacts at a collision with a metal were 1.6 decades off, too high in 12, which passes (rev-vdW-DF2 was 1.0 decades off, too high in 10, and passes). The 43 full layers' densities were 27% off, which misses. On metals the outcome was right for 42 of 43 molecules that react on heating, and 18 of 27 that leave whole, which misses. Another 5 of its slowest cases hadn't ended. No rate was checked for a precursor of Mo, Ru or Hf, on a native oxide, or for any precursor on a layer.", "definitions": "Energies are electronic ones, in eV, with no zero-point term. A binding energy, a top and a reaction energy count from the surface and the molecule apart, and are negative where they lie lower. A reaction's top is its highest saddle, or what stands in for one, and its products may lie higher still. Its barrier is that top above the whole molecule's bound state, as it's given. No barrier was searched between that state and the gas or a path's start, so the desorption barrier is taken as the binding's size. A reaction's values are those of the site where its path was followed, and its product may lie lower at another. A table of the fastest reaction's rates takes each method's own fastest at each temperature. But on a layer each reaction's way in from the gas was followed too, and gives the top where it's the harder step. A layer's loss counts from the intact layer, with any co-reactant apart. It's that of one of the better-held molecules, so a weaker one may go sooner, and the last ones later. A method that has no value for it is given r²SCAN+rVV10's in the fates. Those and the uptakes are a freshly dosed layer's, before any co-reactant. A star marks what is bound to the surface, and ·H a molecule or ligand that has taken up a hydrogen.", "rates": {"about": "Rates are by transition-state theory, from each named method's energies on r²SCAN+rVV10's structures, with a value for each temperature. The spread is the range of the methods' logarithms. rev-vdW-DF2 and optB88-vdW are close kin, so their agreement shows little. Gases are ideal, with their translation, rigid rotation, symmetry number and spin. Calculated vibrations are r²SCAN+rVV10's harmonic ones, of the whole molecule and of the surface's light atoms that it engages. A small imaginary one counts as real, and any under 50 cm⁻¹ is raised to that. Estimated vibrations come from a rule of ours, which turns a gas's rigid motions into soft vibrations and is fitted to calculated ones, so their prefactors are only typical ones. On 919 calculated states, most of them outside that fit, it misses the free energy's thermal part by 12% on average (about 13-fold in a rate at 280 °C), and by far more with bulky ligands, so it's shifted to match a like calculated state where there is one. For a bulky precursor that is bonded or reacting on an insulator's layer, that shift instead comes from fits of ours to how tightly its structure is held, made on about 4,000 calculated states. With each face left out in turn, they miss those states' thermal part by 5% on average (about threefold in a rate at 250 °C). They're less sure in the most crowded states, and at a top that is no saddle. On a conductor's layer the same fits are used, and are less sure, since they were made on insulators. They're corrected there by half of their mean miss on the clean face, for that precursor or else for others. Every site is taken to cover 0.2 nm², to match the calculated one, to ignore its neighbours and to trap each molecule that strikes it while it's empty. Desorption follows from that by detailed balance. “At once” marks a constant over kT/h, about 10¹³ s⁻¹, where this theory fails and no spread is given. A reaction's rate is how fast an unreacted site is converted for good, if that were its only reaction. A product can fall back until its by-product leaves, or until a further step uses it up, which is assumed to take a second. Only the time that a site spends unreacted is counted, so a rate can exceed that step's. A reaction with no barrier, whose product lies below the bound molecule, is taken straight from the gas, with no wait as that molecule, so its rate is an upper limit. A layer's group that leaves as a molecule counts as lost only once it's in the gas. An H atom that splits off an arriving molecule on a metal is assumed not to return. The rate includes the wait for a molecule, so it can't exceed the collisions, and methods that all reach that limit may still differ on the barrier. Tunnelling, other conformers and a weakly bound molecule's free gliding are left out, so the spread isn't the whole error. These are single steps on an ideal face, and not rates of growth.", "celsius": [150, 250, 350], "pressures_Pa": {"precursor": 10, "inhibitor": 100, "co-reactant": 100}}, "surfaces": {"Cu(111)": {"is": "bare Cu(111)", "work_function_eV": {"r²SCAN+rVV10": 4.93}}, "HfO₂": {"is": "amorphous HfO₂ with 6.7 OH per nm²", "note": "This is one patch of 1.2 nm² of one glass, whose sites differ from each other and from other patches'.", "slab's_band_edges_from_the_vacuum_eV": {"r²SCAN+rVV10": {"highest_filled": -5.69}, "HSE06-D3(BJ)": {"highest_filled": -6.39, "lowest_empty": -1.07}}}}, "precursor_on_the_clean_surfaces": {"Cu(111)": {"cell": "0.88 nm², 64 atoms before the gas, 4×4 k-points and 510 eV", "doubts": ["Some of these results are doubtful; see the notes after them."], "whole_molecule": {"held_by": "3 bonds between its N and the face's Cu and 3 bonds between its Hf and the face's Cu", "shortest_distances_Å": {"its N to the face's Cu": 2.24, "its Hf to the face's Cu": 3.09}, "its_most_stretched_bond": "Hf–N, by 4%", "bader_charge_of_the_bound_molecule_e": 0.0, "binding_energy_eV": {"r²SCAN+rVV10": -1.37, "rev-vdW-DF2": -0.8, "optB88-vdW": -1.01, "spread": "0.57 eV (42%)"}, "vibrations": "calculated", "desorption": {"log10_prefactor_per_second_at_250_C": 21.4, "log10_rate_constant_per_second": {"r²SCAN+rVV10": [5.9, 8.9, 10.8], "rev-vdW-DF2": [12.6, "at once", "at once"], "optB88-vdW": [10.1, 12.3, "at once"], "spread": [6.7, null, null]}}}, "fastest_reaction_by_r²SCAN+rVV10_at_250_C": {"equation": "HfCp(NMe₂)₃ → C₁₁H₂₂HfN₃* + H*, by C–H scission", "doubts": ["Some of these results are doubtful; see the notes after them."], "sort": "scission of one of its C–H bonds", "lengths_at_its_top_Å": {"C–H, parting": 1.83}, "bader_charge_of_the_gas's_atoms_at_its_end_e": 0.03, "barrier_eV": {"r²SCAN+rVV10": 0.72, "rev-vdW-DF2": 0.46, "optB88-vdW": 0.47, "spread": "0.26 eV (36%)"}, "reaction_energy_eV": {"r²SCAN+rVV10": -0.87, "rev-vdW-DF2": -0.5, "optB88-vdW": -0.7, "spread": "0.37 eV (43%)"}, "vibrations": "calculated", "log10_prefactor_per_second_at_250_C": 15.0, "notes_on_the_results": {"doubts": ["By r²SCAN+rVV10 at 250 °C its H could return within a second, so its rate holds only if that H is carried off."]}}, "other_reactions": [{"equation": "HfCp(NMe₂)₃ → Hf(C₅H₅)(NMe₂)₂* + NMe₂*", "doubts": ["Some of these results are doubtful; see the notes after them."], "notes_on_the_results": {"doubts": ["At 250 °C its product mostly falls back.", "On its path the molecule comes near its periodic image, so the values include that contact."]}}, {"equation": "HfCp(NMe₂)₃ → Hf(NMe₂)₃* + C₅H₅*", "doubts": ["Some of these results are doubtful; see the notes after them."], "r²SCAN+rVV10": {"reaction_energy_eV": -1.75}, "notes_on_the_results": {"doubts": ["Another proposed path, which might be lower, came to nothing in DFT.", "On its path the molecule comes near its periodic image, so the values include that contact.", "Its reaction energy is that of a lower form of the product, to which no way was calculated."]}}], "notes_on_the_results": {"doubts": ["The bound molecule comes within 2.3 Å of its periodic image, so its energy includes that contact."]}}, "HfO₂": {"cell": "1.19 nm², 105 atoms before the gas, 1×1 k-points and 540 eV", "doubts": ["Some of these results are doubtful; see the notes after them."], "whole_molecule": {"held_by": "1 bond between its Hf and the face's O, 1 bond between its N and the face's Hf and 1 hydrogen bond between its N and the face's H", "shortest_distances_Å": {"its Hf to the face's O": 2.12, "its N to the face's Hf": 2.43, "its N to the face's H": 1.7}, "its_most_stretched_bond": "Hf–N, by 14%", "bader_charge_of_the_bound_molecule_e": 0.07, "binding_energy_eV": {"r²SCAN+rVV10": -1.75, "rev-vdW-DF2": -1.42, "optB88-vdW": -1.76, "HSE06-D3(BJ)": -1.78, "ωB97M-V": -1.88, "spread": "0.46 eV (26%)"}, "vibrations": "calculated"}, "fastest_reaction_by_r²SCAN+rVV10_at_250_C": {"equation": "O–H* + HfCp(NMe₂)₃ → O–Hf(C₅H₅)(NMe₂)₂* + HNMe₂", "doubts": ["Some of these results are doubtful; see the notes after them."], "sort": "exchange of its NMe₂ with the face's O–H", "lengths_at_its_top_Å": {"O–H, parting": 1.12, "H–N, forming": 1.45, "Hf–O, forming": 2.11}, "barrier_eV": {"r²SCAN+rVV10": 0.02, "rev-vdW-DF2": 0.02, "optB88-vdW": 0.02, "HSE06-D3(BJ)": 0.04, "ωB97M-V": 0.07, "spread": "0.05 eV"}, "reaction_energy_with_the_by_product_in_the_gas_eV": {"r²SCAN+rVV10": -1.68, "optB88-vdW": -1.63, "HSE06-D3(BJ)": -1.87, "ωB97M-V": -1.83}, "the_same_with_the_product_settled_to_a_lower_form_which_the_rates_do_not_use_eV": {"r²SCAN+rVV10": -1.89, "rev-vdW-DF2": -1.62, "optB88-vdW": -1.85, "HSE06-D3(BJ)": -2.09, "ωB97M-V": -2.02, "spread": "0.47 eV (25%)"}, "vibrations": "calculated", "log10_prefactor_per_second_at_250_C": 12.5, "notes_on_the_results": {"doubts": ["Another proposed path, which might be lower, came to nothing in DFT."]}}, "other_reactions": [{"equation": "HfCp(NMe₂)₃ → Hf(C₅H₅)(NMe₂)₂* + NMe₂*", "doubts": ["Some of these results are doubtful; see the notes after them."], "r²SCAN+rVV10": {"reaction_energy_eV": -1.46}, "notes_on_the_results": {"doubts": ["No barrier was found.", "At 250 °C its product mostly falls back.", "Its path starts from a shallow minimum 1.08 eV above the bound molecule in r²SCAN+rVV10, so a molecule that has settled needs at least that much.", "On its path the molecule comes near its periodic image, so the values include that contact.", "Its reaction energy is that of a lower form of the product, to which no way was calculated."]}}, {"equation": "O–H* + HfCp(NMe₂)₃ → O–Hf(NMe₂)₃* + CpH", "doubts": ["Some of these results are doubtful; see the notes after them."], "r²SCAN+rVV10": {"reaction_energy_with_the_by_product_in_the_gas_eV": -0.36, "the_same_with_the_product_settled_to_a_lower_form_which_the_rates_do_not_use_eV": -1.19}, "notes_on_the_results": {"doubts": ["On its path the molecule comes near its periodic image, so the values include that contact."]}}], "notes_on_the_results": {"doubts": ["The face has rearranged under the bound molecule, in that 1 of its Hf–O bonds parted. The binding includes that, and no barrier to it was searched for."]}}}, "inhibitor_on_the_clean_surfaces": {"Cu(111)": {"cell": "0.88 nm², 64 atoms before the gas, 4×4 k-points and 570 eV", "whole_molecule": {"held_by": "1 bond between its O and the face's Cu", "shortest_distances_Å": {"its O to the face's Cu": 2.14}, "its_most_stretched_bond": "O–H, by 3%", "bader_charge_of_the_bound_molecule_e": -0.07, "binding_energy_eV": {"rev-vdW-DF2": -0.4, "optB88-vdW": -0.46}, "vibrations": "calculated", "desorption": {"log10_prefactor_per_second_at_250_C": 16.8, "log10_rate_constant_per_second": {"r²SCAN+rVV10": [10.7, 11.9, 12.7], "rev-vdW-DF2": ["at once", "at once", "at once"], "optB88-vdW": [12.2, "at once", "at once"]}}}, "fastest_reaction_by_r²SCAN+rVV10_at_250_C": {"equation": "CF₃COOH → O₂CCF₃* + H*", "doubts": ["Some of these results are doubtful; see the notes after them."], "sort": "scission of its O–H bond", "lengths_at_its_top_Å": {"O–H, parting": 1.45}, "bader_charge_of_the_gas's_atoms_at_its_end_e": -1.01, "barrier_eV": {"r²SCAN+rVV10": 0.5, "rev-vdW-DF2": 0.53, "optB88-vdW": 0.54, "spread": "0.04 eV (8%)"}, "top_eV": {"r²SCAN+rVV10": -0.09, "rev-vdW-DF2": 0.13, "optB88-vdW": 0.08, "spread": "0.22 eV"}, "reaction_energy_eV": {"r²SCAN+rVV10": -1.28, "rev-vdW-DF2": -0.82, "optB88-vdW": -0.9, "spread": "0.46 eV (36%)"}, "vibrations": "calculated", "log10_prefactor_per_second_at_250_C": 13.0, "notes_on_the_results": {"doubts": ["By r²SCAN+rVV10 at 250 °C its H could return within a second, so its rate holds only if that H is carried off."]}}, "log10_rate_of_the_fastest_reaction_per_site_per_second": {"r²SCAN+rVV10": [3.7, 3.2, 2.9], "rev-vdW-DF2": [1.1, 1.1, 1.1], "optB88-vdW": [1.7]}}, "HfO₂": {"cell": "1.19 nm², 105 atoms before the gas, 1×1 k-points and 570 eV", "whole_molecule": {"held_by": "1 bond between its O and the face's Hf and 1 hydrogen bond between its H and the face's O", "shortest_distances_Å": {"its O to the face's Hf": 2.6, "its H to the face's O": 1.41}, "its_most_stretched_bond": "O–H, by 11%", "bader_charge_of_the_bound_molecule_e": -0.1, "binding_energy_eV": {"r²SCAN+rVV10": -1.22, "rev-vdW-DF2": -1.0, "optB88-vdW": -1.17, "HSE06-D3(BJ)": -1.09, "ωB97M-V": -1.16, "spread": "0.22 eV (18%)"}, "vibrations": "calculated", "desorption": {"log10_prefactor_per_second_at_250_C": 18.2, "log10_rate_constant_per_second": {"r²SCAN+rVV10": [4.2, 6.9, 8.7], "rev-vdW-DF2": [6.9, 9.1, 10.5], "optB88-vdW": [4.8, 7.4, 9.1], "HSE06-D3(BJ)": [5.8, 8.2, 9.8], "ωB97M-V": [4.9, 9.2]}}}, "fastest_reaction_by_r²SCAN+rVV10_at_250_C": {"equation": "OH* + CF₃COOH → O₂CCF₃* + H₂O", "doubts": ["Some of these results are doubtful; see the notes after them."], "sort": "condensation of its O–H with the face's O–H group", "reaction_energy_with_the_by_product_in_the_gas_eV": {"r²SCAN+rVV10": -0.92, "rev-vdW-DF2": -0.78, "optB88-vdW": -0.88, "HSE06-D3(BJ)": -0.88, "ωB97M-V": -0.93, "spread": "0.15 eV (16%)"}, "vibrations": "calculated and estimated", "notes_on_the_results": {"doubts": ["No barrier was found on the path to its product, so its rate is an upper limit."]}}, "log10_rate_of_the_fastest_reaction_per_site_per_second": {"r²SCAN+rVV10": [5.4], "rev-vdW-DF2": [5.4], "optB88-vdW": [5.4], "HSE06-D3(BJ)": [5.4], "ωB97M-V": [5.4]}, "other_reactions": [{"equation": "CF₃COOH → O₂CCF₃* + H*", "r²SCAN+rVV10": {"reaction_energy_eV": -1.82}, "notes_on_the_results": {"doubts": ["No barrier was found.", "At 250 °C its product mostly falls back."]}}]}}, "inhibitor_layers": {"Cu(111)": {"form": "a layer of C₂O₂F₃ from CF₃COOH, held by O–Cu bonds (CF₃COOH → C₂O₂F₃* + ½ H₂)", "molecules_in_the_cell": 9, "molecules_per_nm2": 6.1, "height_Å": 4.6, "bonds_to_the_face": {"O–Cu": {"for_each_molecule": 2.4, "mean_Å": 2.04}}, "share_of_the_face_hidden_from_above": 1.0, "widest_opening_from_above_Å": 0.1, "widest_opening_with_one_missing_Å": 2.9, "energy_of_adding_the_first_eV": {"r²SCAN+rVV10": -0.92, "rev-vdW-DF2": -0.62, "optB88-vdW": -0.74, "spread": "0.30 eV (33%)"}, "loss_by_heat": {"equation": "C₂F₃O₂* → C₂F₃O* + O*", "doubts": ["An acid's layer on a metal may also decompose by C–F scission, which wasn't searched, and so may go far sooner than this.", "Some of these results are doubtful; see the notes after them."], "top_eV": {"r²SCAN+rVV10": 2.3, "rev-vdW-DF2": 2.3, "optB88-vdW": 2.33, "spread": "0.03 eV (1%)"}, "reaction_energy_eV": {"r²SCAN+rVV10": 1.88, "rev-vdW-DF2": 1.94, "optB88-vdW": 1.96, "spread": "0.08 eV (4%)"}, "vibrations": "calculated and estimated", "log10_rate_of_crossing_its_top_per_molecule_per_second": {"r²SCAN+rVV10": [-13.5, -8.4, -5.0], "rev-vdW-DF2": [-13.5, -8.4, -4.9], "optB88-vdW": [-14.0, -8.8, -5.2], "spread": [0.5, 0.4, 0.3]}, "notes_on_the_results": {"doubts": ["By r²SCAN+rVV10 at 250 °C its product mostly falls back, so its rate of crossing is an upper limit on its decomposing by this path.", "In C₂F₃O₂* → C₂F₃O* + O* nothing was followed to the gas. Its products lie where the path ended, which may be far above their lowest places. So the molecule may decompose nearly as fast as it crosses that top."]}}, "loss_by_H₂O": {"equation": "C₂F₃O₂* + H₂O → CF₃COOH + OH*", "doubts": ["Some of these results are doubtful; see the notes after them."], "top_eV": {"r²SCAN+rVV10": -0.18, "rev-vdW-DF2": -0.01, "optB88-vdW": -0.05, "spread": "0.17 eV (94%)"}, "reaction_energy_with_the_by_product_in_the_gas_eV": {"r²SCAN+rVV10": 0.69, "rev-vdW-DF2": 0.42, "optB88-vdW": 0.67, "spread": "0.27 eV (39%)"}, "vibrations": "calculated", "log10_rate_per_molecule_per_second": {"r²SCAN+rVV10": [-0.5, 1.1, 2.0], "rev-vdW-DF2": [1.2], "optB88-vdW": [-0.2, 1.1]}, "notes_on_the_results": {"doubts": ["This is of H₂O's binding. The face has rearranged under the bound molecule, in that 3 of its Cu–O bonds parted. The binding includes that, and no barrier to it was searched for."]}}}, "HfO₂": {"form": "a layer of C₂O₂F₃ from CF₃COOH, held by O–Hf bonds, in place of some of the face's OH (CF₃COOH + OH* → C₂O₂F₃* + H₂O)", "molecules_in_the_cell": 5, "molecules_per_nm2": 4.2, "height_Å": 2.5, "bonds_to_the_face": {"O–Hf": {"for_each_molecule": 2.4, "mean_Å": 2.32}, "C–Hf": {"for_each_molecule": 0.2, "mean_Å": 2.66}}, "share_of_the_face_hidden_from_above": 0.78, "widest_opening_from_above_Å": 2.4, "face's_protons_left_in_the_cell": {"O–H": 3}, "energy_of_adding_the_first_eV": {"r²SCAN+rVV10": -0.93, "rev-vdW-DF2": -0.79, "optB88-vdW": -0.88, "HSE06-D3(BJ)": -0.88, "ωB97M-V": -0.93, "spread": "0.14 eV (15%)"}, "loss_by_heat": {"equation": "C₂F₃O₂* + H* → CF₃COOH", "doubts": ["Some of these results are doubtful; see the notes after them."], "top_eV": {"r²SCAN+rVV10": 1.66, "rev-vdW-DF2": 1.47, "optB88-vdW": 1.49, "ωB97M-V": 1.66}, "reaction_energy_with_the_by_product_in_the_gas_eV": {"r²SCAN+rVV10": 1.73, "optB88-vdW": 1.63, "HSE06-D3(BJ)": 1.5, "ωB97M-V": 1.59}, "vibrations": "calculated", "log10_rate_per_molecule_per_second": {"r²SCAN+rVV10": [-3.3, -0.7], "rev-vdW-DF2": [-4.8, -1.5, 0.8], "optB88-vdW": [-5.0, 0.7], "HSE06-D3(BJ)": [-6.3, -2.6, -0.2], "ωB97M-V": [-7.0, -3.2, -0.7]}, "notes_on_the_results": {"doubts": ["The layer is crowded, in that its weakest molecule gains 0.7 eV less than a lone one in r²SCAN+rVV10. Any one molecule's loss can relieve that, so a fast loss may only thin the layer."]}}, "loss_by_H₂O": {"equation": "C₂F₃O₂* + H₂O → CF₃COOH + OH*", "doubts": ["Some of these results are doubtful; see the notes after them."], "top_eV": {"r²SCAN+rVV10": 0.33, "rev-vdW-DF2": 0.46, "HSE06-D3(BJ)": 0.54, "ωB97M-V": 0.41}, "reaction_energy_with_the_by_product_in_the_gas_eV": {"r²SCAN+rVV10": 1.21, "rev-vdW-DF2": 0.92, "optB88-vdW": 1.06, "HSE06-D3(BJ)": 1.04, "ωB97M-V": 1.2, "spread": "0.29 eV (24%)"}, "vibrations": "calculated", "log10_rate_per_molecule_per_second": {"r²SCAN+rVV10": [-9.4, -4.1, -2.0], "rev-vdW-DF2": [-5.5, -3.3, -2.5], "optB88-vdW": [-6.8, -2.8, -1.9], "HSE06-D3(BJ)": [-6.8, -4.1, -3.2], "ωB97M-V": [-9.5, -4.2, -2.3], "spread": [4.0]}, "notes_on_the_results": {"doubts": ["A stretch of its way has no located saddle, and a higher one may lie there.", "The energy of C₂F₃O₂* + H₂O → CF₃COOH + OH* with its by-product in the gas is that of the settled product, which is taken to form as that leaves. No barrier to its settling was searched for, so the rate is an upper limit.", "The layer is crowded, in that its weakest molecule gains 0.7 eV less than a lone one in r²SCAN+rVV10. Any one molecule's loss can relieve that, so a fast loss may only thin the layer."]}}}}, "precursor_on_a_full_layer": {"Cu(111)": {"cell": "1.48 nm², with 171 atoms in the slab and its layer, 2×2 k-points and a cutoff of 570 eV", "doubts": ["Some of these results are doubtful; see the notes after them."], "not_searched": ["The clean face's reaction HfCp(NMe₂)₃ → Hf(NMe₂)₃* + C₅H₅* wasn't searched here."], "whole_molecule": {"held_by": "the charge that it has traded with the surface, with no bond or hydrogen bond, going by distances", "shortest_distances_Å": {"its H to an inhibitor's F": 2.41}, "height_of_its_Hf_above_the_undisturbed_layer's_highest_heavy_atom_Å": 3.8, "bader_charge_of_the_bound_molecule_e": 0.49, "binding_energy_eV": {"r²SCAN+rVV10": -1.04, "rev-vdW-DF2": -0.99, "optB88-vdW": -1.35, "spread": "0.36 eV (35%)"}, "vibrations": "estimated", "desorption": {"log10_prefactor_per_second_at_250_C": 19.1, "log10_rate_constant_per_second": {"r²SCAN+rVV10": [8.0, 10.2, 11.6], "rev-vdW-DF2": [8.6, 10.7, 12.0], "optB88-vdW": [4.3, 7.2, 9.1], "spread": [4.3, 3.5, 2.9]}}}, "fastest_reaction_by_r²SCAN+rVV10_at_250_C": {"equation": "HfCp(NMe₂)₃ → C₁₁H₂₂HfN₃* + H*, by C–H scission", "doubts": ["Its way in between the inhibitors wasn't followed all the way from the gas, and may have a higher point.", "Some of these results are doubtful; see the notes after them."], "sort": "scission of one of its C–H bonds", "lengths_at_its_top_Å": {"C–H, parting": 1.97}, "vibrations": "estimated", "log10_prefactor_per_second_at_250_C": 12.9, "notes_on_the_results": {"doubts": ["By r²SCAN+rVV10 at 250 °C its H could return within a second, so its rate holds only if that H is carried off.", "Its saddle wasn't followed down to the reactants and the products.", "The search moved inhibitors by up to 2.6 Å across the face, and the energies include that. No barrier to those moves was calculated, so the layer may block more than this shows.", "The search drew one of the face's own Cu atoms 5.6 Å up, and the energies include that. No barrier to that was calculated.", "The search drew one of the face's own Cu atoms 5.7 Å up in the products, and the energies include that. No barrier to that was calculated."]}}, "log10_rate_of_the_fastest_reaction_per_site_per_second": {"r²SCAN+rVV10": [-25.0, -20.9, -17.9], "rev-vdW-DF2": [-21.6, -19.1, -16.4], "optB88-vdW": [-15.3, -14.4, -12.4], "spread": [9.7, 6.5, 5.5]}, "other_reactions": [{"equation": "[C₂F₃O₂]* + HfCp(NMe₂)₃ → NMe₂* + [C₂F₃O₂]Hf(C₅H₅)(NMe₂)₂*, where the inhibitor's group is in square brackets", "doubts": ["Some of these results are doubtful; see the notes after them."], "notes_on_the_results": {"doubts": ["At 250 °C its product mostly falls back.", "Its saddle wasn't followed down to the reactants and the products.", "The search drew one of the face's own Cu atoms 5.8 Å up, and the energies include that. No barrier to that was calculated.", "The search drew one of the face's own Cu atoms 6.0 Å up in the products, and the energies include that. No barrier to that was calculated.", "The single point of the reaction's top lies 0.15 eV below the run that made its structure, so the two are probably in different electronic states."]}}], "notes_on_the_results": {"doubts": ["The bound precursor is partly or wholly an ion, with no bond to the face or the layer. Such ions repel, so this binding holds only for about one to a cell, and doesn't show that they would fill the sites. No hybrid checked that transfer of charge, which semilocal functionals tend to overstate."]}}, "HfO₂": {"cell": "1.19 nm², with 130 atoms in the slab and its layer, 1×1 k-points and a cutoff of 570 eV", "not_searched": ["The clean face's reaction O–H* + HfCp(NMe₂)₃ → O–Hf(NMe₂)₃* + CpH wasn't searched here.", "The clean face's reaction HfCp(NMe₂)₃ → Hf(C₅H₅)(NMe₂)₂* + NMe₂* wasn't searched here."], "whole_molecule": {"held_by": "no bond or hydrogen bond, going by distances", "shortest_distances_Å": {"its H to the face's H": 1.9}, "height_of_its_Hf_above_the_undisturbed_layer's_highest_heavy_atom_Å": 1.8, "bader_charge_of_the_bound_molecule_e": 0.07, "binding_energy_eV": {"r²SCAN+rVV10": -0.76, "rev-vdW-DF2": -0.55, "optB88-vdW": -0.99, "HSE06-D3(BJ)": -0.6, "ωB97M-V": -0.79, "spread": "0.44 eV (58%)"}, "vibrations": "estimated", "desorption": {"log10_prefactor_per_second_at_250_C": 19.1, "log10_rate_constant_per_second": {"r²SCAN+rVV10": [11.4, 12.9, "at once"], "rev-vdW-DF2": ["at once", "at once", "at once"], "optB88-vdW": [8.6, 10.6, 12.0], "HSE06-D3(BJ)": ["at once", "at once", "at once"], "ωB97M-V": [11.0, 12.6, "at once"]}}}, "fastest_reaction_by_r²SCAN+rVV10_at_250_C": {"equation": "[C₂F₃O₂]* + HfCp(NMe₂)₃ → NMe₂* + [C₂F₃O₂]Hf(C₅H₅)(NMe₂)₂*, where the inhibitor's group is in square brackets", "doubts": ["Some of these results are doubtful; see the notes after them."], "sort": "an attack at the O that anchors the inhibitor, with a ligand going to the face's Hf", "lengths_at_its_top_Å": {"Hf–N, parting": 2.37, "Hf–O, forming": 2.69, "N–Hf, forming": 2.37}, "vibrations": "estimated", "log10_prefactor_per_second_at_250_C": 9.3, "notes_on_the_results": {"doubts": ["By r²SCAN+rVV10 at 250 °C its product mostly falls back, so its rate rests on the assumed further step, and would be higher if that is quicker.", "Its saddle wasn't followed down to the reactants and the products.", "Its saddle is so flat that the precursor's and the reacting atoms' vibrations show no unstable mode, so it may be only a shoulder."]}}, "log10_rate_of_the_fastest_reaction_per_site_per_second": {"r²SCAN+rVV10": [-13.7, -14.0, -13.0], "rev-vdW-DF2": [-17.9, -15.3, -13.6], "optB88-vdW": [-11.4, -10.7, -9.7], "HSE06-D3(BJ)": [-18.0, -15.6, -13.8], "ωB97M-V": [-12.5, -13.2, -13.1], "spread": [6.6, 4.9, 4.1]}, "other_reactions": [{"equation": "O–H* + HfCp(NMe₂)₃ → O–Hf(C₅H₅)(NMe₂)₂* + HNMe₂", "doubts": ["Some of these results are doubtful; see the notes after them."], "r²SCAN+rVV10": {"reaction_energy_with_the_by_product_in_the_gas_eV": 0.09}, "notes_on_the_results": {"doubts": ["Its saddle wasn't followed down to the reactants and the products.", "The search drew one of the face's own O atoms 2.0 Å up in the products, and the energies include that. No barrier to that was calculated.", "Other bonds changed too, or an inhibitor was pushed up, and the energies include that."]}}]}}, "precursor_on_a_layer_with_one_molecule_missing": {"Cu(111)": {"cell": "1.48 nm², with 164 atoms in the slab and its layer, 2×2 k-points and a cutoff of 570 eV", "doubts": ["Some of these results are doubtful; see the notes after them."], "not_searched": ["The clean face's reaction HfCp(NMe₂)₃ → Hf(NMe₂)₃* + C₅H₅* wasn't searched here."], "whole_molecule": {"held_by": "the charge that it has traded with the surface, with no bond or hydrogen bond, going by distances", "shortest_distances_Å": {"its H to an inhibitor's F": 2.47}, "height_of_its_Hf_above_the_undisturbed_layer's_highest_heavy_atom_Å": 3.8, "bader_charge_of_the_bound_molecule_e": 0.49, "binding_energy_eV": {"r²SCAN+rVV10": -0.94, "rev-vdW-DF2": -0.95, "optB88-vdW": -1.31, "spread": "0.37 eV (39%)"}, "vibrations": "estimated", "desorption": {"log10_prefactor_per_second_at_250_C": 19.1, "log10_rate_constant_per_second": {"r²SCAN+rVV10": [9.3, 11.2, 12.4], "rev-vdW-DF2": [9.1, 11.1, 12.3], "optB88-vdW": [4.9, 7.6, 9.4], "spread": [4.4, 3.6, 3.0]}}}, "fastest_reaction_by_r²SCAN+rVV10_at_250_C": {"equation": "HfCp(NMe₂)₃ → C₁₁H₂₂HfN₃* + H*, by C–H scission", "doubts": ["Some of these results are doubtful; see the notes after them."], "sort": "scission of one of its C–H bonds", "lengths_at_its_top_Å": {"C–H, parting": 1.66}, "reaction_energy_eV": {"r²SCAN+rVV10": -1.54, "rev-vdW-DF2": -1.36, "optB88-vdW": -1.83, "spread": "0.47 eV (31%)"}, "vibrations": "estimated", "log10_prefactor_per_second_at_250_C": 11.2, "notes_on_the_results": {"doubts": ["Its saddle wasn't followed down to the reactants and the products.", "Its product has a HfC₁₁H₂₂N₃ with no bond to the face or the layer. Whether that would stay wasn't calculated.", "The search moved inhibitors by up to 2.6 Å across the face, and the energies include that. No barrier to those moves was calculated, so the layer may block more than this shows."]}}, "log10_rate_of_the_fastest_reaction_per_site_per_second": {"r²SCAN+rVV10": [-3.0, -3.2, -3.3], "rev-vdW-DF2": [-6.1, -5.8, -5.5], "optB88-vdW": [0.3, -0.5, -1.1], "spread": [6.4, 4.4]}, "notes_on_the_results": {"doubts": ["The bound precursor is partly or wholly an ion, with no bond to the face or the layer. Such ions repel, so this binding holds only for about one to a cell, and doesn't show that they would fill the sites. No hybrid checked that transfer of charge, which semilocal functionals tend to overstate."]}}}, "run_times": {"about": "Measured hours of all the calculations that this pair draws on, most of which other records share. A card is a GPU.", "programs": ["dft", "dft", "PET-MAD-S 1.6.0", "dft-python", "simple-dftd3 1.7"], "r²SCAN+rVV10": {"core_hours": 3282.91, "card_hours": 0.13}, "rev-vdW-DF2": {"core_hours": 415.86}, "optB88-vdW": {"core_hours": 358.97}, "HSE06-D3(BJ)": {"core_hours": 135.92, "card_hours": 0.2}, "ωB97M-V": {"core_hours": 348.89, "card_hours": 0.45}, "searches, and other runs": {"core_hours": 1264.13, "card_hours": 0.45}}}